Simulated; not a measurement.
{"formula": "Zn2SnSiAs4", "space_group": "I-4", "property": "refractive index and optical absorption", "method": {"name": "r²SCAN by independent particles, moved to HSE06's gap, without excitons, local fields, phonons or spin–orbit coupling", "program": "dft", "known_error": "In our tests on 54 crystals with direct gaps over 1.2 eV, it missed the refractive index measured below the gap by 3% on average, while Abbe numbers were about a quarter too high, and absorption near the edge was often only half the measured."}, "notes": ["The onsets share the error of HSE06's gap. In our tests on 150 semiconductors to which it gave 1 to 4 eV, HSE06 missed the measured gap by 0.3 eV on average, and was up to about 1 eV too narrow in ionic ones."], "caution": "Some of these results are doubtful; see the notes after them.", "structure": {"cell": {"a": 5.731, "c": 11.359}, "sites": [["Zn", "2a", 0, 0, 0], ["Zn", "2c", 0, 0.5, 0.25], ["Sn", "2b", 0, 0, 0.5], ["Si", "2d", 0, 0.5, 0.75], ["As", "8g", 0.2298, 0.2454, 0.8672]], "relaxed_in": "r²SCAN", "starting_structure": "a calculated one from the Open Quantum Materials Database"}, "values": {"refractive_index_at_long_wavelengths": 3.34, "electronic_permittivity": 11.2, "refractive_index_at_589_nm": 4.06, "refractive_index_at_589_nm_by_polarisation": {"across c": 4.04, "along c": 4.1}, "birefringence_at_long_wavelengths": 0.002, "birefringence_at_589_nm": 0.061, "abbe_number": null, "onset_of_direct_absorption_at_1_per_μm_eV": 1.44, "onset_above_band_gap_eV": 0.07, "onset_of_direct_absorption_at_10_per_μm_eV": 2.32, "direct_absorption_at_589_nm_per_μm": 5.0, "efficiency_of_an_ideal_solar_cell_0.5_μm_thick_by_direct_absorption_percent": 30.4}, "ground_state": {"method": "r²SCAN", "program": "dft", "energy_above_hull_meV_per_atom": 7, "magnetic_order": "none"}, "notes_on_the_results": {"notes": ["Every transition is moved up by 0.39 eV, which makes the least direct gap 1.37 eV, as in HSE06. That is also its band gap.", "The transition across r²SCAN's least direct gap, at Γ, is allowed: its Kane energy 2|p|²/m is 10 eV, as a mean over polarisations (15 across c and 0.00 along c). That is summed over the 2 transitions within about 0.03 eV of the lowest. Another strong transition lies only 0.06 eV higher, and isn't counted.", "The polarisations' onsets lie close together: their spread, from where one reaches 1 per μm to where all do, is 0.07 eV.", "Up to 8 eV, the mean ε₂, smoothed, has peaks of 13 at 2.7 eV and 19 at 4.7 eV.", "Light of 589 nm lies above the direct gap, so the index there is the real part of a complex one, which we haven't tested and which can change fast with the wavelength. The mean index rises by 0.8138 from 656 to 486 nm, for an Abbe number of 3.8, which doesn't count, since the crystal absorbs at or near those wavelengths.", "Sunlight (AM1.5G) offers 34.0 mA/cm² above the band gap of 1.37 eV, of which a film 500 nm thick on a mirror, with no reflection at its front, absorbs 30.9. With only the radiative loss of a perfect absorber with that gap, a film's efficiency would be 30.4%.", "Spin–orbit coupling, which is left out, narrows the least direct gap by 0.11 eV, and may move the onsets by as much.", "The remaining notes are on the crystal's structure and ground state.", "At its size, the gap in r²SCAN is typically 20 to 40% too narrow, by our tests, and can be under half the real one."]}, "run_times": {"this_property": ["HSE06 single point with band energies (8 atoms, 75 k-points, bands at 3 k-points): 2.5 min on 16 vCPUs (Intel Xeon).", "r²SCAN single point with independent-particle optics, 2 runs (8 atoms, 200 k-points): 28 s (1 k-point for the optics, 13 empty bands) and 9.7 min (36 empty bands) on 4 vCPUs (Intel Xeon).", "Together these used 80 vCPU-minutes."]}}